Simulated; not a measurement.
{"formula": "BaCmCl5", "space_group": "C2/c", "property": "refractive index and optical absorption", "method": {"name": "r²SCAN+rVV10 by independent particles, moved to HSE06's gap, without excitons, local fields, phonons or spin–orbit coupling", "program": "dft", "known_error": "We have no test on magnets, and in our tests on 54 other crystals with direct gaps over 1.2 eV, it missed the refractive index measured below the gap by 3% on average."}, "notes": ["In a magnet one shift for all transitions is crude, and those within an ion's own shell, which colour many such crystals, are missing. If p, d or f levels of Cm form a band edge, spin–orbit coupling mixes them, which can brighten a weak or forbidden transition, though not one that parity forbids. r²SCAN+rVV10 misplaces the f levels of Cm, so the transitions from or to them are unreliable.", "Spin–orbit coupling, which is left out, narrows the band gap by an estimated 0.25 eV, and may move the onsets by as much.", "The onsets share the error of HSE06's gap. We have no test on such magnets, and in our tests on four magnetic dioxides of actinides HSE06 missed the measured gap by 0.3 eV on average.", "The remaining notes are on the crystal's structure and ground state.", "Nearly all the compounds of Cm from which the hull is built are copies of like elements' compounds, so a missing competing phase is likelier than usual.", "The gap of a halide in r²SCAN+rVV10 is typically 25 to 35% too narrow, by our tests.", "With spin–orbit coupling a gap in r²SCAN+rVV10 is usually too narrow, so it needn't be nearer the real one than the gap without.", "r²SCAN+rVV10 can choose the wrong magnetic order, or give one to a crystal that really has none."], "caution": "The crystal's structure or ground state is in some doubt; see the notes after the results.", "structure": {"cell": {"a": 5.514, "b": 19.308, "c": 6.852, "beta": 92.94}, "sites": [["Ba", "4e", 0, 0.1727, 0.25], ["Cm", "4e", 0, 0.422, 0.25], ["Cl", "4e", 0, 0.8707, 0.25], ["Cl", "8f", 0.007, 0.3096, 0.9945], ["Cl", "8f", 0.2465, 0.4667, 0.5999]], "relaxed_in": "r²SCAN+rVV10", "starting_structure": "a guess, made by putting other elements into another crystal's structure, with its cell estimated from like compounds, by learned potentials and a fit to DFT's volumes"}, "values": {"refractive_index_at_long_wavelengths": 1.86, "electronic_permittivity": 3.44, "refractive_index_at_589_nm": 1.88, "refractive_index_at_589_nm_by_polarisation": {"at 42° from c": 1.86, "at 45° from a": 1.89, "along b": 1.9}, "birefringence_at_long_wavelengths": 0.036, "birefringence_at_589_nm": 0.038, "abbe_number": 45, "onset_of_direct_absorption_at_1_per_μm_eV": 5.58, "onset_above_band_gap_eV": 0.17, "onset_of_direct_absorption_at_10_per_μm_eV": 5.99, "direct_absorption_at_589_nm_per_μm": 0, "efficiency_of_an_ideal_solar_cell_0.5_μm_thick_by_direct_absorption_percent": 0.0}, "ground_state": {"method": "r²SCAN+rVV10", "program": "dft", "energy_above_hull_meV_per_atom": 0, "magnetic_order": "ferromagnetic", "kind_of_order_is_decided_in_this_method": false}, "notes_on_the_results": {"notes": ["Every transition is moved up by 1.54 eV, which makes the least direct gap 5.41 eV, as in HSE06. That is also its band gap.", "The transition across r²SCAN+rVV10's least direct gap, at Γ, is forbidden or nearly so: its Kane energy 2|p|²/m is under 0.01 eV. The first transition at that point whose mean Kane energy is 1 eV or more lies 2.01 eV higher.", "The polarisations' onsets lie close together: their spread, from where one reaches 1 per μm to where all do, is 0.08 eV.", "Up to 12 eV, the mean ε₂, smoothed by 0.1 eV, has peaks of 1.0 at 6.2 eV and 5.8 at 9.5 eV.", "The remaining notes are on the crystal's structure and ground state.", "The magnetic order is undecided, since the lowest states are too close to rank with confidence.", "The gap depends on the order: in r²SCAN+rVV10 and on the same k-points, another state, with opposed spins and no net moment, has a gap that is 0.11 eV wider."]}, "run_times": {"this_property": ["HSE06 single point with band energies (14 atoms, 15 k-points, bands at 6 k-points, spin-polarised): 4.2 min on 16 vCPUs (Intel Xeon).", "r²SCAN+rVV10 single point with independent-particle optics, 2 runs (14 atoms, 144 k-points, spin-polarised): 33 s (1 k-point for the optics, 67 empty bands) and 11 min (100 empty bands, k·p interpolation between the k-points) on 16 vCPUs.", "Together these used 4.2 vCPU-hours."]}}